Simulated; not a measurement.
{"formula": "In2TaNb2S6", "space_group": "R32", "property": "relaxed structure and formation energy", "method": {"name": "r²SCAN+rVV10", "program": "dft", "known_error": "On layered crystals in our tests, it missed measured formation enthalpies by 0.08 eV per atom and volumes by 1.9% on average. Its competing phases and elements may have used any of our builds. Put on one zero, their energies agreed within 0.13 meV per atom in nine of ten, but about one magnetic run in fifty ended in another state."}, "notes": ["A learned potential took the relaxation's first steps, and DFT finished it. No distortion of lower symmetry was looked for, except any that an order of spins or orbitals brings, so the crystal may be unstable against one.", "The values with spin–orbit coupling rest on a further run, with no atom moved. All the others leave it out.", "The hull is built from a list of measured and predicted phases of these elements, in the same method. Most of those were relaxed by a learned potential and then loosely by DFT, which in a few left the potential's cell as it was.", "In our tests the cohesive energies of 22 transition metals missed by 0.4 eV per atom on average, and a compound carries its elements' errors in proportion.", "The states at the Fermi level are averaged over about 0.1 eV.", "The formation energy is relative to fcc In, bcc Ta, bcc Nb and orthorhombic S₈.", "Our list of phases has no other structure of this formula, so none was compared."], "values": {"formation_energy_eV_per_atom": -1.103, "energy_above_hull_meV_per_atom": 16, "cohesive_energy_eV_per_atom": 5.25, "band_gap_eV": 0.0, "states_at_fermi_level_per_eV_per_atom": 0.26, "unenhanced_sommerfeld_coefficient_mJ_per_K2_per_mol_of_atoms": 0.61, "density_g_per_cm3": 5.52, "volume_Å3_per_atom": 21.57, "magnetic_order": "none", "formation_energy_with_spin_orbit_eV_per_atom": -1.099, "band_gap_with_spin_orbit_eV": 0.0, "states_at_fermi_level_with_spin_orbit_per_eV_per_atom": 0.26, "dimensions_of_bonding": 2, "is_polar": false, "nearest_neighbours_Å": {"Nb–S": 2.48, "Ta–S": 2.48, "In–S": 2.85}, "neighbours": {"In": "3 S at 2.85 Å and 3 In at 3.45 Å", "Ta": "6 S at 2.48 Å and 6 Nb at 3.35 Å [TaS₆ trigonal prism]", "Nb": "6 S at 2.48 Å, 3 Ta at 3.35 Å and 3 Nb at 3.35 Å [NbS₆ trigonal prism]", "S": "1 Ta at 2.48 Å, 2 Nb at 2.48 Å and 1 In at 2.85 Å"}, "shortest_distances_of_other_pairs_Å": {"In–Ta": 3.65}, "lowest_mixture_of_other_formulas": [{"formula": "Nb2S3", "space_group": "P6_322", "share_of_atoms": 0.455, "formation_energy_eV_per_atom": -1.361, "structure_is_from": "our own calculations"}, {"formula": "InTaS2", "space_group": "P-6m2", "share_of_atoms": 0.364, "formation_energy_eV_per_atom": -1.022, "structure_is_from": "the Materials Project"}, {"formula": "InS", "space_group": "Pnnm", "share_of_atoms": 0.182, "formation_energy_eV_per_atom": -0.706, "structure_is_from": "the Materials Project"}], "energy_above_that_mixture_meV_per_atom": 16}, "structure": {"cell": {"a": 5.795, "c": 24.474}, "sites": [["In", "6c", 0, 0, 0.1493], ["Ta", "3a", 0, 0, 0], ["Nb", "6c", 0, 0, 0.3331], ["S", "18f", 0.0011, 0.3336, 0.0635]], "relaxed_in": "r²SCAN+rVV10", "before_relaxation": {"source": "a calculated one, made by putting other elements into a structure from the Materials Project or the Crystallography Open Database and relaxing it with the learned potential PET-OMat", "space_group": "R32", "cell": {"a": 5.844, "c": 26.05}, "sites": [["In", "6c", 0, 0, 0.1387], ["Ta", "3a", 0, 0, 0], ["Nb", "6c", 0, 0, 0.3332], ["S", "18f", 0.0005, 0.3322, 0.0599]]}}, "notes_on_the_results": {"notes": ["Through its 3 S, In shares a face with 1 Ta, and corners with 6 Nb. Through its 6 S, Ta shares faces with 2 In, and edges with 6 Nb. Through its 6 S, Nb shares edges with 3 Ta and 3 Nb, and corners with 6 In.", "The strongest bonds, judged by their lengths, form layers, and the shortest contact between those is In–In at 3.45 Å.", "No lower state came from starting with parallel or opposed spins."]}, "run_times": {"relaxation_and_ground_state": ["r²SCAN+rVV10 single point, 3 runs (11 atoms): from 9 s (200 k-points, light settings) to 22 s (32 k-points, spin-polarised) on 4 vCPUs (AMD EPYC), summing to 46 s.", "r²SCAN+rVV10 single point, 8 runs (spin-polarised, light settings): from 9 s (11 atoms, 196 k-points) to 32 s (22 atoms, 100 k-points) on 16 vCPUs (AMD EPYC), summing to 2.3 min.", "r²SCAN+rVV10 relaxation, 3 runs (11 atoms): from 8 s (196 k-points, 2 steps) to 17 s (392 k-points, 4 steps) on 16 vCPUs (AMD EPYC), summing to 42 s.", "r²SCAN+rVV10 single point with band energies (11 atoms, 196 k-points, bands at 151 k-points): 19 s on 16 vCPUs (AMD EPYC).", "r²SCAN+rVV10 single point with density of states (11 atoms, 108 k-points, 864-point k-mesh for the density of states): 11 s on 16 vCPUs (AMD EPYC).", "r²SCAN+rVV10+SOC single point with density of states (11 atoms, 108 k-points, 864-point k-mesh for the density of states): 33 s on 16 vCPUs (AMD EPYC).", "Together these used 68 vCPU-minutes."]}}